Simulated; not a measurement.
{"film": "amorphous In–Ga–Zn oxide (In:Ga:Zn = 2:1:3)", "defect": "two H in an oxygen vacancy", "method": "Plane-wave PAW DFT in VASP 6.6.1, with the potentials In_d, Ga_d_GW, Zn, O and H, at 450 eV, in a periodic amorphous cell of about 72 metal atoms, made self-consistent at the one k-point (¼, ¼, ¼). Each run begins with a rough one in PBEsol, which in a charged cell gives a BRMIX warning, as it starts from neutral atoms. Every run is a single point at a structure that r²SCAN relaxed in our DFT code, in a cell that a learned potential had quenched. A defect's structure is a minimum from a search about one site. It needn't be the lowest there, nor its charge the stable one. The cell has one defect for about 100 O, and a uniform background cancels any charge. Its O are matched to the perfect film's by the least movement, which also names any vacant site, and a distance from the defect is from the nearest of that site and its H. r²SCAN and LAK are meta-GGAs, and HSE06 is a screened hybrid. A quadrupole coupling, as NMR sees it, is C_Q = eQV_zz/h, where V_zz is the largest principal value in size of the electric field gradient at the nucleus, with the atoms at rest and no spin. η is that tensor's asymmetry, from 0 to 1, and near 1 the sign of C_Q means little. Q is 2.85783 for ²H, −25.58 for ¹⁷O, 772 for ¹¹⁵In, 107 for ⁷¹Ga and 122 for ⁶⁷Zn, in mb (Pyykkö, Mol. Phys. 116, 1328, 2018), the last good to 8%. The cores are frozen, so their polarisation is left out. The atoms described are any H, any hydroxyl's O, the nearest metal to any H on metal and, where electrons are trapped, the nearby metal or pair of metals whose spheres gain most s electrons in r²SCAN. Beside an H, those must also match the metals that hold the electrons in our DFT code. If that leaves no O or no metal, the most changed one is added, which is that within 4 Å whose 1s level the defect moves most, up or down. In, Ga and Zn count as bonded to O within 2.65, 2.35 and 2.5 Å, and to H within 2.45, 2.2 and 2.25, and H to O within 1.3.", "film's_making": "The film is modelled by 7 cubic, periodic and stoichiometric cells of 162 atoms, with no surface and no hydrogen of their own. A learned potential cooled each from a melt, at 10 K/ps from 1,900 to 700 K, at no pressure. 3 more of this film's cells were dropped for beginning to crystallise. r²SCAN relaxed the cells to zero pressure, though a cube keeps a shear stress of about 1 GPa, and aged them: it put a vacancy (neutral, and +2) or a proton at each O, or a hydride beside each metal atom, relaxed, undid that and relaxed again, and kept any form that was over 0.04 eV lower with no O–O or metal–metal bond. A wider search can still find lower ones. A sputtered or ALD film isn't made so, and its structure may differ.", "known_errors": "Against PySCF's r²SCAN with all electrons in 11 small molecules, the gradients at In, Ga and Zn were on average 10 to 12% too small with the usual potentials, and 2 to 4% with semicore ones, which free the next s and p shells. With either they were about 4% too small at O, and 3% too large at H. In four cells of amorphous InGaZnO₄, semicore potentials raised In's by 10%, Ga's by 9% and Zn's by 4%. No value here is corrected for that. In five defects' cells with the usual potentials, a cutoff of 600 eV or four k-points moved an element's in r²SCAN by under 1% on average. No larger cell was tried, and no second code has repeated a film.", "lab_check": "Against seven measured couplings of Zn, Ga and O in crystalline oxides and hydroxides, r²SCAN's median miss was 20%, which misses our bar of 15%, LAK's 20% and HSE06's 18%. r²SCAN's were 20 to 26% too small at three Ga, 43% at the one Zn, and up to 17% too large at three O. With semicore potentials, which we tried afterwards, its median miss was 18%. We found none at In or H, or in a film.", "series": "Quadrupole couplings: pairs of H in oxygen vacancies in amorphous In–Ga–Zn oxide (In:Ga:Zn = 2:1:3)", "cell": {"name": "cell 1, site 143", "atoms_with_no_defect": "In24 Ga12 Zn36 O90", "side_Å": 12.56, "film's_density_g/cm³": 6.06}, "charge": "0", "hydrogen_is": "two H on metals", "metals_about_the_vacant_site_in_the_perfect_film": "InZn2", "atoms_within_4_Å_of_the_defect_or_described_below,_by_their_numbers_in_this_cell,_xyz_in_Å": "the vacant site: -1.33 -0.90 0.02; H 161: 0.00 0.00 0.00; H 162: -2.41 -0.56 0.34; Zn 37: 0.78 -1.27 -0.41; In 17: -2.79 -0.17 -1.46; Zn 64: 0.63 1.72 0.90; In 22: -2.91 1.13 1.42; Zn 50: -1.08 -3.10 0.85; O 122: -3.04 1.78 -0.64; O 159: -1.03 -2.10 2.46; O 75: -0.80 1.44 2.19; O 113: -4.97 -1.15 -0.49; O 114: -2.93 -0.18 3.03; O 160: -1.05 0.67 -2.50; O 136: 2.55 1.17 0.45; O 72: -2.75 -2.18 -2.15; O 103: 1.56 -0.56 2.52; O 126: -3.11 -3.41 1.10; Zn 70: -0.36 -0.27 3.00; In 11: -3.46 -2.15 2.72; O 143: -0.29 3.02 -0.29; O 83: 1.91 -1.40 -1.96; O 85: 1.07 -2.93 0.53; In 0: -4.12 -3.14 -0.81; O 99: -0.95 -4.08 -0.74; O 144: -5.10 0.87 1.75; In 8: 0.81 -0.08 -3.39; Ga 30: -5.90 -0.66 0.98; Ga 33: 1.71 -2.35 2.14; Zn 46: -1.32 -3.45 -2.54; In 15: 3.52 -0.02 -0.96; O 102: 2.35 1.23 -2.67; In 13: -1.26 2.86 -2.18; O 147: -4.38 -0.02 -2.97; O 79: -0.26 -2.09 -3.61; O 100: -5.59 -1.78 2.43", "about_this_form": ["The perfect film here is a lower form of the cell, to which the search for this defect led."], "nuclei": [{"nucleus": "²H of atom 161", "is": "an H on metal", "neighbours_(and_how_many_O_each_metal_has)": "Zn at 1.55 Å (2 O), Zn at 2.04 Å (4 O); nearest O at 2.74 and 2.79 Å", "C_Q_MHz": {"r²SCAN": 0.074, "LAK": 0.077, "HSE06": 0.076}, "η": {"r²SCAN": 0.18, "LAK": 0.18, "HSE06": 0.19}}, {"nucleus": "²H of atom 162", "is": "an H on metal", "neighbours_(and_how_many_O_each_metal_has)": "In at 1.88 Å (5 O), In at 2.07 Å (5 O); nearest O at 2.62 and 2.75 Å", "C_Q_MHz": {"r²SCAN": 0.033, "LAK": 0.034, "HSE06": 0.034}, "η": {"r²SCAN": 0.83, "LAK": 0.83, "HSE06": 0.84}}, {"nucleus": "¹⁷O of atom 85", "is": "the most changed O within 4 Å", "neighbours_(and_how_many_O_each_metal_has)": "Ga at 1.84 Å (4 O), Zn at 1.92 Å (2 O), Zn at 2.08 Å (5 O), Zn at 2.18 Å (4 O)", "from_the_defect_Å": 3.16, "in_the_perfect_film": "Ga at 1.81 Å (4 O), Zn at 2.00 Å (3 O), Zn at 2.03 Å (5 O), Zn at 2.26 Å (5 O)", "moved_from_there_Å": 0.08, "in_the_perfect_film_in_r²SCAN": {"C_Q_MHz": 3.88, "η": 0.4}, "C_Q_MHz": {"r²SCAN": 3.33, "LAK": 3.21, "HSE06": 3.45}, "η": {"r²SCAN": 0.28, "LAK": 0.24, "HSE06": 0.31}}, {"nucleus": "⁶⁷Zn of atom 37", "is": "the nearest metal to an H on metal", "neighbours": "O at 1.92 and 1.92 Å; H at 1.55 Å; nearest metal Zn at 2.90 Å", "from_the_defect_Å": 1.55, "in_the_perfect_film": "O at 1.87, 1.88 and 2.00 Å; nearest metal Zn at 2.61 Å", "moved_from_there_Å": 0.41, "in_the_perfect_film_in_r²SCAN": {"C_Q_MHz": 49.2, "η": 0.63}, "C_Q_MHz": {"r²SCAN": 57.8, "LAK": 58.6, "HSE06": 58.5}, "η": {"r²SCAN": 0.4, "LAK": 0.4, "HSE06": 0.43}}, {"nucleus": "¹¹⁵In of atom 17", "is": "the nearest metal to an H on metal", "neighbours": "O at 2.13, 2.13, 2.20, 2.20 and 2.58 Å; H at 1.88 Å; nearest metal In at 3.16 Å", "from_the_defect_Å": 1.88, "in_the_perfect_film": "O at 2.11, 2.12, 2.13, 2.18, 2.25 and 2.64 Å; nearest metal Zn at 3.27 Å", "moved_from_there_Å": 0.18, "in_the_perfect_film_in_r²SCAN": {"C_Q_MHz": 242, "η": 0.32}, "C_Q_MHz": {"r²SCAN": 220, "LAK": 219, "HSE06": 231}, "η": {"r²SCAN": 0.55, "LAK": 0.55, "HSE06": 0.57}}], "other_atoms_within_4_Å": {"columns": "the atom (and its neighbours), its distance from the defect in Å, C_Q in MHz in the perfect film in r²SCAN, the same here in r²SCAN, LAK and HSE06, and η here in r²SCAN", "rows": ["Zn 64 (4 O and 1 H, was 4 O) 2.04 -19.9 15.7 15.9 -15.8 0.97", "In 22 (5 O and 1 H, was 5 O) 2.07 -307 -195 -194 -206 0.45", "Zn 50 (4 O, was 5 O) 2.37 -25.6 55.8 56.9 56.1 0.56", "O 122 (In3Zn, was In2Zn) 2.62 5.08 3.52 3.18 3.73 0.34", "O 159 (In2Zn2) 2.74 2.96 3.10 2.99 3.12 0.60", "O 75 (InZn3) 2.74 -1.39 -1.25 -1.15 -1.26 0.62", "O 113 (In3Ga) 2.75 -3.09 -2.98 -2.83 -3.08 0.97", "O 114 (In3, was In3Zn) 2.76 5.49 5.29 5.00 5.50 0.12", "O 160 (In3Zn) 2.79 3.16 3.04 2.89 3.20 0.38", "O 136 (In2GaZn) 2.84 2.46 -2.59 -2.41 -2.73 0.70", "O 72 (In3Zn) 2.89 2.97 2.92 2.79 3.00 0.49", "O 103 (InGaZn) 3.01 4.59 4.98 4.65 5.22 0.62", "O 126 (In3Zn) 3.03 2.68 2.52 2.38 2.70 0.63", "Zn 70 (4 O, was 5 O) 3.03 -13.2 -14.0 -14.2 -14.4 0.70", "In 11 (6 O) 3.04 -221 -247 -246 -259 0.24", "O 143 (InZn3) 3.05 -1.62 -1.60 -1.63 1.68 0.99", "O 83 (In2Zn3, was In2Zn2) 3.07 2.44 -2.01 -1.93 -2.07 0.91", "In 0 (6 O) 3.30 -143 -148 -146 -157 0.55", "O 99 (InZn3) 3.30 2.64 3.05 2.96 3.15 0.39", "O 144 (InGaZn2) 3.36 2.05 2.15 1.97 2.30 0.67", "In 8 (6 O) 3.48 -99 -87 -87 -91 0.27", "Ga 30 (4 O) 3.55 14.1 15.5 15.6 16.3 0.58", "Ga 33 (4 O) 3.61 15.6 13.4 13.6 13.8 0.37", "Zn 46 (4 O) 3.62 19.8 20.3 20.6 20.5 0.56", "In 15 (6 O) 3.65 -193 -214 -213 -225 0.12", "O 102 (In4) 3.76 -2.14 -1.77 -1.74 -1.85 0.56", "In 13 (6 O, was 5 O) 3.81 -148 161 161 169 0.91", "O 147 (In3Zn) 3.89 2.55 2.50 2.40 2.57 0.96", "O 79 (InZn3) 3.98 4.42 4.37 4.16 4.51 0.59", "O 100 (InGaZn) 3.99 -2.57 -2.51 -2.41 -2.61 0.63"]}, "run_times": ["r²SCAN ground state, with core levels and field gradients, in VASP, 2 runs (162 to 163 atoms): 559 to 657 s each on 16 vCPUs (AMD EPYC).", "LAK ground state, with core levels and field gradients, in VASP (163 atoms): 583 s on 16 vCPUs (Intel Xeon).", "HSE06 ground state, with core levels and field gradients, in VASP (163 atoms): 3,324 s on 16 vCPUs (AMD EPYC)."]}